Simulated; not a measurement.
{"formula": "MnNbS5", "space_group": "P2_1/m", "property": "band gap", "method": {"name": "HSE06, without phonons or spin–orbit coupling", "program": "dft", "known_error": "In our tests HSE06 left no gap in two magnets that are measured to have one of about 1 eV or more."}, "notes": ["The calculation keeps the crystal's symmetry, so it could miss a gap that needs orbitals or charges to order, or atoms to pair.", "The remaining notes are on the crystal's structure and ground state.", "Without a U, r²SCAN+rVV10 can turn an insulating sulfide or selenide with moments into a metal, as r²SCAN did GaV₄S₈ in our tests, though most such metals had no gap in HSE06 either.", "r²SCAN+rVV10 can give a metal moments that are too large, or that the real one lacks, and can choose the wrong order."], "caution": "The crystal's structure or ground state is in some doubt; see the notes after the results.", "structure": {"cell": {"a": 8.806, "b": 3.365, "c": 9.985, "beta": 114.89}, "sites": [["Mn", "2e", 0.0673, 0.25, 0.3923], ["Nb", "2e", 0.7765, 0.25, 0.8642], ["S", "2e", 0.0118, 0.25, 0.131], ["S", "2e", 0.1325, 0.25, 0.6487], ["S", "2e", 0.3408, 0.25, 1.0154], ["S", "2e", 0.4598, 0.25, 0.2414], ["S", "2e", 0.7369, 0.25, 0.5918]], "relaxed_in": "r²SCAN+rVV10", "starting_structure": "a guess, made by putting other elements into a structure that a learned potential had relaxed, and scaling its cell"}, "values": {"band_gap_eV": 0.0}, "ground_state": {"method": "r²SCAN+rVV10", "program": "dft", "energy_above_hull_meV_per_atom": 5, "band_gap_eV": 0.0, "magnetic_order": "antiferromagnetic"}, "notes_on_the_results": {"notes": ["The remaining notes are on the crystal's structure and ground state.", "A non-collinear magnetic order, of which none was calculated, is likely to be lower.", "In its magnetic order, a distortion strains the crystal by up to 0.3% and shifts atoms by up to 0.03 Å, which is averaged out in the structure that is given."]}, "run_times": {"this_property": ["HSE06 single point with band energies, 2 runs (28 atoms, 24 k-points, bands at 10 k-points, spin-polarised): 22 to 33 min each on 32 vCPUs (AMD EPYC).", "PBEsol+U single point, 2 runs (28 atoms, 8 k-points, spin-polarised): 17 to 20 s each on 4 vCPUs (AMD EPYC).", "PBEsol+U search for the lowest filling of the orbitals (28 atoms, 8 k-points, spin-polarised, light settings): 5.8 min on 4 vCPUs (AMD EPYC).", "Together these used 30 vCPU-hours."]}}